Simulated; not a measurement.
{"formula": "Sc5Ge3", "space_group": "P6_3/mcm", "property": "thermal expansion", "method": {"name": "the quasi-harmonic approximation to first order (Grüneisen's relation), by finite displacements in r²SCAN", "program": "The DFT code for the forces and stresses, with our own scripts for the phonons and their sums", "known_error": "In our test of r²SCAN on 24 metals, mostly elements, the mean coefficient near 300 K was typically 10% from the measured one, and nine in ten were within 27%, while along an axis r²SCAN and PBEsol differed by up to 7 × 10⁻⁶/K in seven metals, and by 17 in a layered one."}, "notes": ["The phonons are frozen waves at one special wavevector, in a supercell of 32 atoms, with the crystal pulled and pushed by up to 0.8%.", "The modes and the stiffness are kept as at 0 K, so above 300 K a real crystal's coefficient usually rises further than these do.", "The full quasi-harmonic approximation, which lets the crystal soften as it swells and here, as a simplification, takes each frequency as a straight line in the strain, is no surer than the first order.", "In our test, a finer set of wavevectors typically moved the Grüneisen parameter of a group of modes by under 0.1, but by up to 0.4, and its mean frequency by up to 6%.", "The listed modes are at the volume of 0 K, and their Grüneisen parameters are for pressure from all sides. A single mode's is less sure than a group's, above all at a low frequency.", "In a metal the axes are much less sure than their mean.", "Left out are defects, melting and other changes of phase, and any anharmonicity beyond the modes' shift with strain.", "A mean coefficient is over the directions, and at one temperature unless a range is named. The bulk moduli are Reuss's bound. Those at 0 and 300 K are the static lattice's at those temperatures' volumes, so they have only the softening that comes from swelling. The modes are grouped by frequency, and their Grüneisen parameters are weighted by heat capacity. Those, the thermal pressures and any compliances are at the volume of 0 K with zero-point motion, and the mean coefficient is the thermal pressure over three times the modulus there."], "caution": "Some of these results are doubtful; see the notes after them.", "values": {"mean_linear_expansion_at_300_K_1e-6_per_K": 10.7, "expansion_by_axis_at_300_K_1e-6_per_K": {"a": 8.7, "b": 8.7, "c": 14.8}, "thermal_pressure_by_axis_at_300_K_MPa_per_K": {"a": 2.8, "b": 2.8, "c": 2.9}, "compliances_at_0_K_per_TPa": {"S11 + S12": 4.15, "S13": -0.98, "S33": 7.09}, "mean_linear_expansion_by_temperature_1e-6_per_K": {"100 K": 6.6, "200 K": 9.8, "300 K": 10.7, "400 K": 11.1, "500 K": 11.3, "700 K": 11.6, "1000 K": 11.8, "1300 K": null}, "mean_linear_expansion_from_300_to_1000_K_1e-6_per_K": 11.5, "fully_quasi_harmonic_expansion_at_300_K_1e-6_per_K": 11.2, "electrons_part_of_expansion_1e-6_per_K": 0.2, "mean_gruneisen_parameter_at_300_K": 1.44, "mean_frequency_by_third_of_the_modes_cm-1": {"lowest": 118, "middle": 177, "highest": 249}, "gruneisen_parameter_by_third_of_the_modes": {"lowest": 1.5, "middle": 1.3, "highest": 1.5}, "part_of_mean_expansion_by_third_of_the_modes_1e-6_per_K": {"lowest": 3.8, "middle": 3.3, "highest": 3.5}, "thermal_pressure_at_300_K_MPa_per_K": 2.8, "zero_point_swelling_percent_of_volume": 0.45, "volume_at_300_K_Å3_per_atom": 20.34, "density_at_300_K_g_per_cm3": 4.52, "static_bulk_modulus_GPa": 88, "bulk_modulus_at_0_K_GPa": 87, "bulk_modulus_at_300_K_GPa": 85, "heat_capacity_at_constant_pressure_at_300_K_J_per_K_mol_atoms": 24.0, "specific_heat_at_300_K_J_per_g_K": 0.434, "electrons_part_of_heat_capacity_J_per_K_mol_atoms": 0.4, "calculated_wavevectors": [{"at": "A", "modes_as_cm-1_and_gruneisen_parameter": [[94, 1.3], [94, 1.3], [94, 1.3], [94, 1.3], [104, 0.8], [104, 0.8], [104, 0.8], [104, 0.8], [122, 1.8], [122, 1.8], [141, 2.1], [141, 2.1], [141, 2.1], [141, 2.1], [146, 1.9], [146, 1.9], [163, 1.3], [163, 1.3], [164, 1.0], [164, 1.0], [166, 1.3], [166, 1.3], [166, 1.3], [166, 1.3], [167, 1.4], [167, 1.4], [167, 1.4], [167, 1.4], [213, 1.53], [213, 1.53], [213, 1.53], [213, 1.53], [223, 1.59], [223, 1.59], [230, 1.77], [230, 1.77], [230, 1.77], [230, 1.77], [230, 1.32], [230, 1.32], [259, 1.47], [259, 1.47], [272, 1.38], [272, 1.38], [272, 1.38], [272, 1.38], [276, 1.53], [276, 1.53]]}]}, "structure": {"cell": {"a": 7.936, "c": 5.902}, "sites": [["Sc", "4d", "1/3", "2/3", 0], ["Sc", "6g", 0.2412, 0, 0.25], ["Ge", "6g", 0.607, 0, 0.25]], "relaxed_in": "r²SCAN", "starting_structure": "a calculated one from the Materials Project"}, "ground_state": {"method": "r²SCAN", "program": "dft", "energy_above_hull_meV_per_atom": 0, "magnetic_order": "none"}, "notes_on_the_results": {"notes": ["The wavevectors were chosen by the learned potentials PET-OMAD and PET-MAD, which give 11.3 and 12.2 × 10⁻⁶/K for the mean coefficient, on structures that the potentials relaxed and DFT didn't. In our tests such a set typically missed a denser one's mean coefficient by 1%, and one time in ten by 4%, and an axis by three times as much.", "By 1300 K its length along an axis has changed by over 1.7%, beyond which this first-order theory isn't trusted. At face value, and if the crystal stays solid, its mean coefficient is 12.0 × 10⁻⁶/K at 1300 K, which isn't counted as a result.", "No mode at these wavevectors has a negative Grüneisen parameter.", "In DFT the crystal has no imaginary mode at the wavevectors that were calculated for these numbers, near the volume that zero-point motion gives it. The electrons are smeared by 0.25 eV, which can hide an instability that comes from states near the Fermi level. The crystal is stable throughout the zone in the learned potentials PET-OMAD, PET-MAD and PET-OMat, on structures that the potentials relaxed and DFT didn't.", "A separate calculation of its harmonic spectrum, by frozen waves, found no imaginary mode at its own wavevectors."]}, "run_times": {"this_property": ["The learned potential PET-OMAD, relaxation, and quasi-harmonic phonons in supercells (16-atom unit cell): 1.8 min on 4 vCPUs (Intel Xeon).", "The learned potential PET-MAD, relaxation, and quasi-harmonic phonons in supercells (16-atom unit cell): 2.3 min on 4 vCPUs (Intel Xeon).", "The learned potential PET-OMat, relaxation, and quasi-harmonic phonons in supercells (16-atom unit cell): 1.7 min on 4 vCPUs (Intel Xeon).", "r²SCAN single point, 14 runs (16 atoms, 175 k-points): 30 to 36 s each on 4 vCPUs (AMD EPYC), summing to 7.8 min.", "r²SCAN single point, 12 runs (32 atoms, 60 k-points): 54 to 75 s each on 16 vCPUs (AMD EPYC), summing to 12 min.", "Together these used 4.1 vCPU-hours."]}}